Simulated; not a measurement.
{"formula": "Ca3Sc2ZrAs6", "space_group": "C2/m", "property": "orbital make-up of the electronic states", "method": {"name": "r²SCAN, with Löwdin's projections of the states", "program": "our DFT code", "known_error": "In our tests on 61 crystals, our DFT code and VASP agreed within 0.05 eV on a centre and 1 point on a share nine times in ten, but another choice of orbitals often changes a share by 10 to 60% of itself, and typically moves a centre by 0.1 eV, or by 0.3 for an early metal's d and 0.7 for a metal's p."}, "notes": ["Our DFT code projects the states on free atoms' orbitals, made orthogonal by Löwdin's method, and our own script averages over energy, so counts and shares are approximate.", "A shell's centre is the mean energy of the middle 80% of its filled states, over all its element's atoms, and its marks are the means around their 10% and 90% points. Its count includes its share of the bonds, so a formally empty shell has one too.", "Energies are from the Fermi level, and states are counted down to −17 eV. A shell may have gaps between its marks, so its centre is a mean and needn't be a level. Weight in a distant band can pull a mark far out, and the centre too.", "Densities of states are of both spins, and are converged to about 5%, except beside narrow peaks and in dips. Those at the Fermi level are averaged over about 0.1 eV, so beside a steep edge they take in its tail.", "The rest of the states lies in shells that aren't named, such as most elements' outer s, or in no orbital, as between the atoms. Most metals' empty p shells aren't projected on, so their neighbours' counts and shares take in part of that weight.", "The empty d shell of Ca is projected on for the shares, and not for the counts.", "The d shells of Ca and Sc are wide enough to take in part of the neighbours' states, so their weight in the filled states and at the Fermi level can be too high."], "structure": {"cell": {"a": 6.903, "b": 11.943, "c": 7.156, "beta": 108.73}, "sites": [["Ca", "2a", 0, 0, 0], ["Ca", "4g", 0, 0.333, 0], ["Sc", "4h", 0, 0.1666, 0.5], ["Zr", "2d", 0, 0.5, 0.5], ["As", "4i", 0.243, 0, 0.7234], ["As", "8j", 0.2403, 0.3342, 0.7237]], "relaxed_in": "r²SCAN", "starting_structure": "a calculated one from the Alexandria database"}, "values": {"filled_shells": {"Sc 3d": {"electrons_per_atom": 1.7, "centre_eV": null, "lower_mark_eV": null, "upper_mark_eV": -0.6}, "Zr 4d": {"electrons_per_atom": 2.8, "centre_eV": null, "lower_mark_eV": null, "upper_mark_eV": -1.0}, "As 4s": {"electrons_per_atom": 1.7, "centre_eV": -9.77, "lower_mark_eV": -10.3, "upper_mark_eV": -8.8}, "As 4p": {"electrons_per_atom": 4.3, "centre_eV": -1.62, "lower_mark_eV": -3.0, "upper_mark_eV": -0.4}}, "states_at_the_fermi_level_per_eV_per_atom": 0.36, "mean_states_per_eV_per_atom_in_ranges_from_the_fermi_level": {"−1.5 to 0 eV": 0.94, "−0.3 to 0 eV": 0.53, "0 to 0.3 eV": 0.28, "0 to 1.5 eV": 0.14}, "shares_at_the_fermi_level_percent": {"As 4p": 74, "Ca 3d": 12, "Sc 3d": 8, "Zr 4d": 4, "As 4s": 1, "the rest": 2}, "states_at_the_fermi_level_per_eV_per_atom_of_its_element": {"Ca 3d": 0.17, "Sc 3d": 0.17, "Zr 4d": 0.18, "As 4s": 0.004, "As 4p": 0.53}}, "ground_state": {"method": "r²SCAN", "program": "our DFT code", "energy_above_hull_meV_per_atom": 69, "magnetic_order": "none"}, "notes_on_the_results": {"notes": ["Part of Sc 3d lies far down, among the s bands, which pull its lower mark down to −6.7 eV, and can pull its centre too, which comes out at −1.61 eV, so neither is given as a value.", "Part of Zr 4d lies far down, among the s bands, which pull its lower mark down to −7.3 eV, and can pull its centre too, which comes out at −2.21 eV, so neither is given as a value.", "Within 1.5 eV of the Fermi level the density of states, per eV and atom and averaged over about 0.1 eV, is highest (1.42) at −0.95 eV. It stays above half of that from −1.83 to −0.33 eV, which reaches beyond those 1.5 eV. Within 1.5 eV of the Fermi level it is lowest (0.049) at +0.95 eV."]}, "run_times": {"this_property": ["Our DFT code, r²SCAN single point with density of states, 2 runs (12 atoms, 6×6×6 k-mesh, 1,440-point k-mesh for the density of states): 52 to 88 s each on 16 vCPUs.", "Of these, the runs added for the analysis of the shells (methods run: r²SCAN) used 14 vCPU-minutes.", "Of these, the runs added for the analysis of the Fermi level (methods run: r²SCAN) used 23 vCPU-minutes.", "A calculation may also rest on runs that weren't added for it."]}}